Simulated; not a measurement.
{"material": "amorphous SiO₂/largely crystalline HfO₂ with an oxide layer of 50% Nb and 50% Zr, at 10.9×10¹⁴ cations/cm²", "family": "thinner and thicker dipole layers between amorphous silica and largely crystalline hafnia", "design": {"dopant": "Zr", "codopant": "Nb", "share": 50, "cations": 12}, "added_cations_1e14_per_cm2": {"Nb": 5.44, "Zr": 5.44}, "method": "Learned potentials made this structure. NEP89 quenched the two films, and PET-MAD relaxed them, and then, with every mass set to 25 u, melted the middle of the stack at 5000 K, held it at 3200 K for 4.5 ps, cooled it to 1400 K in 9 ps and then to 100 K, and relaxed it. r²SCAN at 500 eV (PAW, Γ point, dipole correction) then relaxed it for up to 12 steps, towards 0.12 eV/Å. Atoms tagged 0 stayed where the potentials put them, and those tagged 2 moved as one body. The undoped stacks' and crystalline oxides' values were calculated beforehand in the DFT code, with the same PAW files. A threshold shift is the vacuum step of a blank, which is the same stack with a layer of HfO₂, less this stack's. The blank's layer has as many cations as this one. What HSE06 adds to the blank is taken from a blank with eight. No cell was tested for whether bonds still join the silica to the hafnia.", "check_against_measurements": "At this dose the method failed its check. With La, Al and Y, mean shifts from the blank were 0.37 V off, where predicting no shift gives 0.29, though the three came out in the measured order. From the stack with no layer, which wasn't the check's zero, they were 0.20 V off. The measured values were interpolated or scaled from other doses, and the other elements and quantities are unchecked at this one. No measured shift was compared for Nb. No measured shift was compared for Zr.", "limits": "There is no silicon channel, gate metal or fixed charge, and the layer was put at the interface by hand. The potentials have no explicit long-range electrostatics. PET-MAD's energies favour large dipoles more than r²SCAN's do, so it probably exaggerates differences between layers. The slab's free faces can set its gap. The melt's height is fixed by an assumed volume for each oxide, which the added thickness mostly repeats.", "note": "This is one small glass. Its step scatters from glass to glass by 0.6 to 1.2 V, depending on the layer, so only the mean of many is a prediction. A state's shares are as the DFT code divides it among the atoms, and another division would give other shares.", "zero_of_the_shifts": "The blank only adds HfO₂ to HfO₂, which should shift nothing, yet its vacuum step lies 0.41 ± 0.05 V from that of the stack with no layer, for an unknown cause. So the zero of these shifts is unsure by about that much, and those from the blank were mostly more negative than the measured ones. This layer's mean shift is negative from the blank and positive from the stack with no layer, so the calculation doesn't show which way it moves a threshold.", "threshold_shift_of_all_cells_V": {"mean": -0.252, "standard_error": 0.07, "cells": 127, "mean_from_the_stack_with_no_layer": 0.148}, "r2SCAN": {"vacuum_step_hafnia_less_silica_eV": -1.128, "slab_gap_eV": 3.093, "highest_filled_state_shares": {"Si": 0.0, "O": 0.95, "Hf": 0.04, "Nb": 0.0, "Zr": 0.0}, "lowest_empty_state_shares": {"Si": 0.0, "O": 0.32, "Hf": 0.01, "Nb": 0.63, "Zr": 0.03}, "threshold_shift_V": -0.301, "largest_force_left_eV_per_angstrom": 0.737, "dopants": {"Nb": {"effective_coordination_number": 4.97, "oxygen_bond_angstrom": 1.936, "share_of_its_oxygens_on_Si": 0.12, "share_of_its_oxygens_on_Hf": 0.21}, "Zr": {"effective_coordination_number": 5.88, "oxygen_bond_angstrom": 2.121, "share_of_its_oxygens_on_Si": 0.15, "share_of_its_oxygens_on_Hf": 0.33}}, "Si_O_Si_bridges": 45, "oxygens_on_one_Si": 6, "O_O_bonds": 0}, "structure_from_the_learned_potentials": {"cell_angstrom": [10.5, 10.5, 31.0], "elements": "Si Si O O O Si O Si Si O O Si O O Si O O O O O O Si O O Si Si Si Si O O O Si O O O O Si O Si O O O O O Si O O O Si O O Si O Si O O Si O O O Si O Si O O O O O Si O Si O O O O Hf O Hf O Hf O O Hf O Hf Hf O O Hf O O O Hf O Hf O Hf O O O Hf O Hf O Hf Hf O Hf O O O O O O O O O O O O Hf O O O O Hf Hf O O Hf O O O Hf Hf Hf O Hf O O Hf O O O O O O O O O Nb Zr O Nb O O O Zr O O O O O O Zr Nb Zr O Nb Zr O O O O Nb O O O Nb O O O Zr", "tags": "011011000100011110110110101111011001110111111100100100111010000011000100212111112222122221121212211111221112212111212121221212121222212221112211111111111111111111111111111111111111111", "positions_angstrom": [[5.265, 9.789, 6.239], [7.604, 5.72, 9.338], [0.944, 6.426, 12.702], [4.364, 3.748, 6.644], [8.661, 5.121, 10.431], [1.396, 4.877, 12.64], [2.082, 4.79, 7.294], [4.171, 7.804, 8.252], [0.012, 1.104, 6.966], [4.404, 10.113, 11.601], [4.382, 6.175, 7.972], [0.307, 8.926, 5.974], [2.952, 1.602, 7.449], [1.481, 4.353, 14.206], [8.613, 9.324, 10.897], [8.546, 1.644, 12.409], [6.725, 6.53, 13.269], [5.263, 8.869, 7.616], [9.431, 2.549, 10.145], [8.147, 0.214, 10.195], [6.665, 4.502, 8.765], [3.974, 8.593, 11.278], [1.796, 2.938, 9.181], [0.81, 10.486, 6.078], [1.411, 10.449, 13.874], [8.231, 9.89, 6.211], [1.91, 7.675, 13.051], [6.572, 7.248, 11.836], [2.891, 4.648, 12.082], [2.143, 0.571, 12.595], [0.596, 0.721, 8.464], [9.208, 0.408, 13.201], [9.378, 0.806, 17.057], [3.448, 6.298, 5.603], [4.139, 8.991, 5.313], [7.394, 8.628, 11.685], [3.323, 0.812, 11.542], [6.873, 2.492, 10.622], [2.056, 1.378, 8.782], [2.454, 8.283, 11.644], [9.274, 8.329, 9.809], [1.073, 8.88, 13.707], [6.674, 6.609, 10.343], [5.006, 3.997, 13.583], [9.9, 4.092, 10.287], [3.985, 2.202, 11.923], [1.498, 8.148, 5.183], [10.365, 4.466, 8.771], [8.24, 1.706, 10.817], [6.758, 9.815, 5.553], [2.825, 8.132, 7.394], [5.927, 3.394, 9.692], [8.307, 6.558, 8.064], [2.994, 7.885, 5.786], [4.142, 8.15, 9.771], [2.759, 0.671, 10.024], [4.26, 3.78, 12.148], [8.932, 0.849, 6.603], [9.597, 9.768, 12.112], [9.318, 9.075, 5.285], [3.603, 5.219, 6.864], [0.397, 2.699, 6.855], [4.455, 2.186, 7.25], [5.073, 0.924, 6.413], [5.016, 4.202, 10.765], [0.362, 4.184, 11.594], [5.297, 2.321, 8.649], [10.45, 8.149, 7.393], [1.056, 3.74, 7.964], [4.994, 7.664, 12.121], [9.045, 8.014, 8.222], [8.076, 9.159, 7.644], [1.991, 5.648, 25.757], [1.966, 7.008, 21.888], [8.987, 5.648, 25.754], [8.935, 8.493, 20.343], [6.453, 7.555, 16.211], [3.758, 5.81, 21.685], [3.686, 4.38, 20.224], [7.218, 0.674, 21.66], [8.98, 2.839, 25.813], [1.986, 0.398, 25.763], [0.238, 1.69, 25.391], [0.242, 0.436, 23.807], [8.904, 3.238, 20.434], [8.994, 9.527, 24.294], [8.992, 0.4, 25.765], [0.237, 3.163, 24.005], [3.739, 6.938, 25.389], [4.552, 5.713, 15.803], [5.467, 7.059, 21.895], [5.489, 8.088, 25.816], [7.208, 5.869, 21.676], [5.484, 0.398, 25.75], [1.977, 8.447, 20.481], [7.247, 0.431, 23.807], [1.99, 4.276, 24.286], [8.944, 4.529, 22.13], [1.997, 4.516, 22.147], [1.96, 9.773, 22.155], [5.554, 3.229, 20.192], [5.474, 9.815, 22.147], [8.984, 4.274, 24.287], [7.225, 5.684, 23.807], [0.218, 5.847, 21.668], [3.717, 0.622, 21.667], [7.266, 1.997, 20.079], [5.482, 4.278, 24.29], [1.991, 2.84, 25.814], [7.181, 7.185, 20.017], [1.989, 8.09, 25.815], [8.531, 2.825, 15.491], [1.92, 1.77, 21.783], [7.243, 4.492, 20.172], [7.244, 8.409, 24.004], [9.024, 1.806, 21.892], [5.484, 5.646, 25.768], [8.982, 9.785, 22.128], [3.727, 0.429, 23.802], [1.88, 3.035, 18.302], [5.49, 9.52, 24.286], [5.482, 2.838, 25.814], [8.994, 7.037, 21.787], [3.74, 8.405, 23.996], [6.951, 10.407, 17.058], [3.734, 1.689, 25.383], [1.985, 3.263, 20.426], [3.736, 3.152, 23.989], [5.496, 4.528, 22.079], [7.238, 6.938, 25.391], [0.242, 8.409, 23.994], [0.244, 5.686, 23.802], [7.232, 3.158, 23.995], [0.189, 0.554, 21.692], [0.242, 6.942, 25.385], [1.991, 9.526, 24.288], [3.743, 5.682, 23.805], [5.478, 8.506, 20.471], [7.213, 9.697, 20.261], [8.884, 5.722, 18.099], [7.235, 1.692, 25.385], [8.994, 8.088, 25.817], [5.432, 8.273, 18.366], [5.402, 5.643, 18.387], [6.077, 1.938, 15.538], [3.148, 7.198, 13.942], [3.713, 9.637, 20.286], [3.637, 8.137, 16.427], [7.164, 4.818, 16.41], [0.234, 4.353, 20.285], [8.983, 4.271, 16.718], [3.627, 1.899, 17.85], [5.26, 2.92, 18.123], [5.514, 9.318, 16.614], [0.037, 0.791, 14.022], [8.985, 8.205, 18.283], [0.628, 8.44, 16.352], [5.105, 7.182, 14.446], [3.366, 3.217, 16.091], [9.177, 3.174, 18.268], [4.104, 0.024, 17.243], [5.287, 9.219, 14.772], [2.255, 0.064, 15.238], [10.394, 5.459, 16.18], [3.804, 6.688, 17.934], [7.735, 1.142, 15.8], [7.044, 6.639, 17.944], [5.412, 1.814, 21.728], [2.155, 9.352, 16.752], [5.347, 3.896, 15.578], [2.029, 8.173, 18.404], [0.074, 1.783, 19.877], [0.375, 2.946, 16.347], [1.624, 0.444, 17.839], [0.19, 1.708, 17.943], [3.638, 1.84, 19.896], [3.708, 7.096, 20.022], [2.103, 5.647, 17.334], [1.709, 4.235, 16.088], [0.282, 7.067, 19.922], [0.227, 9.611, 20.249], [8.106, 0.022, 14.342], [0.046, 7.062, 17.824]]}, "structure_after_r2SCAN": {"cell_angstrom": [10.5, 10.5, 31.0], "elements": "Si Si O O O Si O Si Si O O Si O O Si O O O O O O Si O O Si Si Si Si O O O Si O O O O Si O Si O O O O O Si O O O Si O O Si O Si O O Si O O O Si O Si O O O O O Si O Si O O O O Hf O Hf O Hf O O Hf O Hf Hf O O Hf O O O Hf O Hf O Hf O O O Hf O Hf O Hf Hf O Hf O O O O O O O O O O O O Hf O O O O Hf Hf O O Hf O O O Hf Hf Hf O Hf O O Hf O O O O O O O O O Nb Zr O Nb O O O Zr O O O O O O Zr Nb Zr O Nb Zr O O O O Nb O O O Nb O O O Zr", "tags": "011011000100011110110110101111011001110111111100100100111010000011000100212111112222122221121212211111221112212111212121221212121222212221112211111111111111111111111111111111111111111", "positions_angstrom": [[5.265, 9.789, 6.239], [7.574, 5.736, 9.297], [0.729, 6.312, 12.581], [4.364, 3.748, 6.644], [8.602, 5.129, 10.4], [1.172, 4.743, 12.55], [2.082, 4.79, 7.294], [4.171, 7.804, 8.252], [0.012, 1.104, 6.966], [4.277, 10.029, 11.722], [4.382, 6.175, 7.972], [0.307, 8.926, 5.974], [2.952, 1.602, 7.449], [1.108, 4.162, 14.084], [8.514, 9.253, 10.868], [8.63, 1.592, 12.306], [6.678, 6.288, 13.067], [5.263, 8.869, 7.616], [9.255, 2.518, 9.941], [8.033, 0.154, 10.193], [6.665, 4.502, 8.765], [3.881, 8.525, 11.293], [1.791, 2.935, 9.174], [0.81, 10.486, 6.078], [1.322, 10.37, 13.879], [8.231, 9.89, 6.211], [1.817, 7.454, 12.96], [6.483, 7.17, 11.742], [2.64, 4.456, 11.956], [1.999, 0.513, 12.585], [0.596, 0.721, 8.464], [9.079, 0.268, 13.104], [8.685, 0.399, 16.715], [3.448, 6.298, 5.603], [4.139, 8.991, 5.313], [7.277, 8.572, 11.64], [3.26, 0.782, 11.608], [6.798, 2.491, 10.672], [2.056, 1.378, 8.782], [2.347, 8.179, 11.608], [9.239, 8.288, 9.805], [1.264, 8.718, 13.863], [6.595, 6.639, 10.211], [4.733, 4.272, 13.568], [9.768, 4.032, 10.207], [3.947, 2.143, 12.084], [1.498, 8.148, 5.183], [10.365, 4.466, 8.771], [8.161, 1.668, 10.757], [6.758, 9.815, 5.553], [2.825, 8.132, 7.394], [5.887, 3.407, 9.704], [8.307, 6.558, 8.064], [2.994, 7.885, 5.786], [4.066, 8.243, 9.744], [2.767, 0.719, 10.059], [4.101, 3.77, 12.146], [8.932, 0.849, 6.603], [9.558, 9.63, 12.051], [9.318, 9.075, 5.285], [3.603, 5.219, 6.864], [0.397, 2.699, 6.855], [4.455, 2.186, 7.25], [5.073, 0.924, 6.413], [4.892, 4.151, 10.753], [0.143, 4.002, 11.555], [5.297, 2.321, 8.649], [10.45, 8.149, 7.393], [1.056, 3.74, 7.964], [4.885, 7.483, 12.017], [9.045, 8.014, 8.222], [8.076, 9.159, 7.644], [1.246, 5.201, 25.416], [1.245, 6.569, 21.594], [8.242, 5.201, 25.412], [8.212, 8.061, 20.063], [5.924, 7.012, 15.999], [3.014, 5.362, 21.349], [2.939, 3.941, 19.87], [6.478, 0.25, 21.311], [8.235, 2.391, 25.472], [1.241, -0.05, 25.422], [-0.507, 1.242, 25.05], [-0.503, -0.011, 23.466], [8.195, 2.8, 20.1], [8.249, 9.08, 23.952], [8.247, -0.048, 25.424], [-0.508, 2.715, 23.664], [2.994, 6.49, 25.048], [3.906, 5.266, 15.787], [4.729, 6.611, 21.591], [4.744, 7.64, 25.475], [6.494, 5.414, 21.362], [4.74, -0.05, 25.408], [1.256, 8.011, 20.178], [6.502, -0.017, 23.466], [1.245, 3.828, 23.945], [8.21, 4.078, 21.794], [1.275, 4.06, 21.8], [1.224, 9.332, 21.816], [4.83, 2.842, 19.828], [4.749, 9.396, 21.814], [8.24, 3.826, 23.946], [6.48, 5.237, 23.466], [-0.491, 5.406, 21.338], [3.0, 0.197, 21.318], [6.526, 1.59, 19.737], [4.737, 3.83, 23.949], [1.246, 2.393, 25.473], [6.481, 6.756, 19.781], [1.244, 7.643, 25.474], [7.813, 2.454, 15.267], [1.217, 1.329, 21.431], [6.568, 4.083, 19.802], [6.499, 7.961, 23.663], [8.296, 1.361, 21.54], [4.739, 5.198, 25.427], [8.244, 9.351, 21.79], [2.982, -0.019, 23.461], [1.168, 2.589, 17.939], [4.745, 9.072, 23.945], [4.737, 2.391, 25.473], [8.294, 6.59, 21.487], [2.995, 7.957, 23.655], [6.275, 10.013, 16.648], [2.989, 1.241, 25.042], [1.26, 2.813, 20.066], [2.991, 2.705, 23.648], [4.781, 4.073, 21.692], [6.493, 6.49, 25.05], [-0.503, 7.961, 23.653], [-0.501, 5.238, 23.461], [6.487, 2.711, 23.654], [-0.532, 0.116, 21.352], [-0.503, 6.494, 25.044], [1.246, 9.079, 23.947], [2.998, 5.234, 23.464], [4.749, 8.062, 20.177], [6.478, 9.266, 19.93], [8.3, 5.269, 17.866], [6.49, 1.244, 25.044], [8.249, 7.641, 25.476], [4.785, 7.707, 18.071], [4.728, 5.099, 18.232], [5.403, 1.558, 15.042], [3.0, 6.67, 13.695], [2.999, 9.195, 19.972], [2.956, 7.702, 16.137], [6.539, 4.408, 16.291], [-0.482, 3.912, 19.958], [8.408, 3.866, 16.447], [2.854, 1.29, 17.464], [4.571, 2.455, 17.65], [4.897, 8.784, 16.33], [-0.154, 0.517, 14.047], [8.25, 7.752, 18.009], [-0.094, 8.054, 16.04], [4.904, 6.41, 14.197], [2.704, 2.746, 15.846], [8.519, 2.734, 17.966], [3.559, -0.543, 17.175], [4.792, 8.604, 14.536], [2.006, 0.08, 15.331], [9.776, 5.083, 15.908], [3.181, 6.221, 17.644], [7.042, 0.747, 15.41], [6.407, 6.091, 17.778], [4.669, 1.402, 21.36], [1.495, 8.871, 16.412], [4.746, 3.434, 15.786], [1.33, 7.821, 18.079], [-0.603, 1.339, 19.549], [-0.326, 2.58, 16.025], [0.931, -0.02, 17.581], [-0.496, 1.256, 17.606], [2.944, 1.403, 19.5], [2.969, 6.663, 19.725], [1.418, 5.221, 17.191], [1.102, 3.825, 15.941], [-0.395, 6.638, 19.621], [-0.503, 9.173, 19.924], [7.766, -0.195, 13.964], [-0.648, 6.685, 17.527]]}, "run_times": ["melt and quench of 2 cells with the learned potential PET-MAD, 64 runs (183 atoms): 2,606 to 5,944 s each on 4 vCPUs (AMD EPYC, Intel Xeon).", "r²SCAN relaxation, 127 runs (183 atoms): 111 to 763 s each on 16 vCPUs (AMD EPYC, Intel Xeon).", "HSE06 single point, 4 runs (183 atoms): 611 to 882 s each on 16 vCPUs (AMD EPYC, Intel Xeon)."]}